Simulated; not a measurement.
{"formula": "Bi25FeO39", "space_group": "P1", "property": "Bader charges", "method": {"name": "r²SCAN+U (U = 2.5 eV on Fe), with Bader's analysis of the density", "program": "our DFT code", "known_error": "In our tests on over 100 crystals, our DFT code's and VASP's mean charges of an element differed by 0.01 e in the median, and by about 0.3 e at most, in perchlorates, where our DFT code's match a calculation with all the electrons."}, "notes": ["Sites are numbered by element in the order of the structure's list, and are given only where an element's atoms differ by 0.05 e or more.", "A Bader charge is not an oxidation state: in a salt it's usually smaller, and in an alloy it also counts how the atoms share the space.", "Our own script averages the atoms' charges, and gives any maximum of the density on a bond between two like atoms of a non-metal or metalloid to those atoms.", "The values leave out spin–orbit coupling.", "The remaining notes are on the crystal's structure and ground state.", "In our tests on oxides, the gap in r²SCAN with a U missed measured ones by 0.5 eV on average, and was about as often too wide as too narrow.", "With spin–orbit coupling a gap in r²SCAN+U is usually too narrow, so it needn't be nearer the real one than the gap without.", "r²SCAN+U can choose the wrong magnetic order, or give one to a crystal that really has none."], "caution": "The crystal's structure or ground state is in some doubt; see the notes after the results.", "structure": {"cell": {"a": 8.887, "b": 8.921, "c": 14.414, "alpha": 90.49, "beta": 90.36, "gamma": 109.79}, "sites": [["Bi", "1a", 0, 0, 0], ["Bi", "1a", -0.01, 0.3261, 0.5183], ["Bi", "1a", 0.0308, 0.6729, 0.6738], ["Bi", "1a", 0.0937, 0.623, 0.9246], ["Bi", "1a", 0.1634, 0.8282, 0.1888], ["Bi", "1a", 0.2047, 0.1939, 0.3291], ["Bi", "1a", 0.2453, 0.0738, 0.5764], ["Bi", "1a", 0.2569, 0.7327, 0.4355], ["Bi", "1a", 0.2846, 0.4204, 0.7581], ["Bi", "1a", 0.3454, 0.046, 0.8391], ["Bi", "1a", 0.3504, 0.3796, 0.0089], ["Bi", "1a", 0.4433, 0.5926, 0.2379], ["Bi", "1a", 0.49, 0.828, 0.6708], ["Bi", "1a", 0.4946, 0.4812, 0.5019], ["Bi", "1a", 0.5026, 0.8368, 0.0179], ["Bi", "1a", 0.541, 0.185, 0.1676], ["Bi", "1a", 0.5926, 0.12, 0.4165], ["Bi", "1a", 0.6538, 0.3269, 0.6891], ["Bi", "1a", 0.7099, 0.6761, 0.851], ["Bi", "1a", 0.7538, 0.2558, 0.9381], ["Bi", "1a", 0.798, 0.929, 0.2475], ["Bi", "1a", 0.8203, 0.866, 0.51], ["Bi", "1a", 0.843, 0.5467, 0.3376], ["Bi", "1a", 0.9153, 0.0823, 0.7454], ["Bi", "1a", 0.9971, 0.359, 0.1577], ["Fe", "1a", 0.7666, 0.6034, 0.0903], ["O", "1a", 0.0087, 0.1048, 0.2117], ["O", "1a", 0.0164, 0.6071, 0.4571], ["O", "1a", 0.0899, 0.316, 0.033], ["O", "1a", 0.1557, 1.0016, 0.7071], ["O", "1a", 0.1839, 0.6657, 0.7817], ["O", "1a", 0.1971, 0.1483, 0.9043], ["O", "1a", 0.2109, 0.6628, 0.2732], ["O", "1a", 0.2584, 0.7218, 0.5933], ["O", "1a", 0.2652, 0.8315, 0.9737], ["O", "1a", 0.2743, 0.3145, 0.593], ["O", "1a", 0.293, 0.3559, 0.2216], ["O", "1a", 0.3096, 0.0343, 0.2795], ["O", "1a", 0.3198, 0.5276, 0.4203], ["O", "1a", 0.3323, 0.5265, 0.9018], ["O", "1a", 0.3862, 0.6044, 0.0928], ["O", "1a", 0.4486, 0.2848, 0.4048], ["O", "1a", 0.4567, 0.2937, 0.7885], ["O", "1a", 0.4763, 0.9263, 0.1482], ["O", "1a", 0.4805, 0.0977, 0.6043], ["O", "1a", 0.4895, 0.5904, 0.7091], ["O", "1a", 0.5197, 0.1104, 0.9624], ["O", "1a", 0.5748, 0.8015, 0.5374], ["O", "1a", 0.651, 0.5063, 0.1972], ["O", "1a", 0.663, 0.502, 0.9809], ["O", "1a", 0.69, 0.6428, 0.4049], ["O", "1a", 0.6877, 0.1816, 0.2803], ["O", "1a", 0.702, 0.1604, 0.7724], ["O", "1a", 0.7574, 0.3284, 0.4715], ["O", "1a", 0.7688, 0.2242, 0.0928], ["O", "1a", 0.7829, 0.8214, 0.0948], ["O", "1a", 0.7698, 0.8494, 0.7226], ["O", "1a", 0.8127, 0.529, 0.7836], ["O", "1a", 0.825, 0.0414, 0.9188], ["O", "1a", 0.8197, 0.0204, 0.4035], ["O", "1a", 0.8832, 0.098, 0.5926], ["O", "1a", 0.9568, 0.7928, 0.9043], ["O", "1a", 0.9577, 0.7945, 0.2856], ["O", "1a", 0.9657, 0.419, 0.6476], ["O", "1a", 0.9758, 0.5903, 0.099]], "relaxed_in": "r²SCAN+U (U = 2.5 eV on Fe)", "starting_structure": "a calculated one from the Materials Project"}, "values": {"mean_charges_e": {"Bi": 1.87, "Fe": 1.77, "O": -1.24}, "charges_of_unlike_sites_e": {"Bi1": 1.89, "Bi2": 1.87, "Bi3": 1.87, "Bi4": 1.89, "Bi5": 1.88, "Bi6": 1.83, "Bi7": 1.65, "Bi8": 1.82, "Bi9": 1.89, "Bi10": 1.89, "Bi11": 1.89, "Bi12": 1.89, "Bi13": 1.9, "Bi14": 1.9, "Bi15": 1.89, "Bi16": 1.89, "Bi17": 1.87, "Bi18": 1.89, "Bi19": 1.88, "Bi20": 1.89, "Bi21": 1.87, "Bi22": 1.81, "Bi23": 1.88, "Bi24": 1.88, "Bi25": 1.88, "O1": -1.24, "O2": -1.24, "O3": -1.23, "O4": -1.25, "O5": -1.23, "O6": -1.23, "O7": -1.24, "O8": -1.26, "O9": -1.23, "O10": -1.25, "O11": -1.21, "O12": -1.24, "O13": -1.21, "O14": -1.23, "O15": -1.25, "O16": -1.26, "O17": -1.24, "O18": -1.23, "O19": -1.25, "O20": -1.23, "O21": -1.24, "O22": -1.21, "O23": -1.29, "O24": -1.29, "O25": -1.24, "O26": -1.23, "O27": -1.23, "O28": -1.23, "O29": -1.25, "O30": -1.3, "O31": -1.23, "O32": -1.24, "O33": -1.23, "O34": -1.24, "O35": -1.26, "O36": -1.25, "O37": -1.25, "O38": -1.23, "O39": -1.3}, "mean_basin_volumes_Å3": {"Bi": 20.2, "Fe": 9.3, "O": 14.4}}, "ground_state": {"method": "r²SCAN+U", "program": "our DFT code", "energy_above_hull_meV_per_atom": 5, "magnetic_order": "ferromagnetic", "kind_of_order_is_decided_in_this_method": false}, "notes_on_the_results": {"notes": ["The remaining notes are on the crystal's structure and ground state.", "The magnetic order is undecided, since the lowest states are too close to rank with confidence. The spins lie 8.9 Å or more apart and hardly couple, so they would be paramagnetic at all but the lowest temperatures.", "The ground state's band edges weren't searched for again with spin–orbit coupling, so its gap with that may be too wide."]}, "run_times": {"this_property": ["Our DFT code, r²SCAN+U single point with Bader charges (65 atoms, 48 k-points, spin-polarised): 18 min on 16 vCPUs (AMD EPYC)."]}}